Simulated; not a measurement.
{"formula": "Ag2CuPtO4", "space_group": "P2/m", "property": "surface energy and band edges", "of": {"face": "(1 0 0)", "terminations": ["O, with AgPt at 0.74 Å beneath it as cut", "O, with AgCu at 1.16 Å beneath it as cut"]}, "method": {"name": "r²SCAN on a slab, with HSE06 for the band edges that are marked so", "program": "dft"}, "notes": ["The cut breaks 5.3 Ag–O (2.10 Å) and 5.3 Pt–O (2.01 Å) bonds per nm², besides 10.6 Ag–O (2.96 Å) and 5.3 Ag–Ag (3.20 Å) contacts, for the two new faces together.", "The slab's two sides differ, so its energy and stress are their means, and any pair of numbers is in the order of the terminations.", "The slab is bare and stoichiometric. A learned potential (PET-OMat) chose its cut and starting positions, from which r²SCAN relaxed it, with its middle held.", "The values leave out spin–orbit coupling.", "The remaining notes are on the crystal's structure and ground state.", "r²SCAN can choose the wrong magnetic order, or give one to a crystal that really has none."], "caution": "Some of these results are doubtful; see the notes after them.", "structure": {"cell": {"a": 6.395, "b": 3, "c": 6.293, "beta": 119.45}, "sites": [["Ag", "1a", 0, 0, 0], ["Ag", "1d", 0.5, 0, 0], ["Cu", "1c", 0, 0, 0.5], ["Pt", "1h", 0.5, 0.5, 0.5], ["O", "2m", 0.3675, 0, 0.2578], ["O", "2n", 0.2085, 0.5, 0.5423]], "relaxed_in": "r²SCAN", "starting_structure": "a calculated one, made by putting other elements into a structure from the Materials Project or the Crystallography Open Database and relaxing it with the learned potential PET-OMat", "slab": {"atoms": 96, "thickness_A": 16.7, "surface_cell": {"a": 6.0, "b": 12.59, "gamma": 90.0}}}, "values": {"mean_surface_energy_J_per_m2": null, "ionisation_energy_eV": null, "electron_affinity_eV": null}, "ground_state": {"method": "r²SCAN", "program": "dft", "energy_above_hull_meV_per_atom": 0, "magnetic_order": "antiferromagnetic"}, "notes_on_the_results": {"notes": ["Those differ slightly, which adds to the error of any difference between the runs, and can by itself fail a check.", "The slab, or the cell that it's set against, may not have kept the crystal's state of spins and orbitals, since the slab has under a quarter of that cell's gap. So its figures are unreliable, and none is given as a value.", "The remaining notes are on the crystal's structure and ground state.", "Without a U, the gap in r²SCAN of a compound with moments on an open d shell can be several times too narrow."], "on_the_method": {"known_error": "None applies, since it gives no value."}}, "run_times": {"this_property": ["The learned potential PET-OMat, first guess at the structure, which DFT may not use (16 atoms): 13 s on 4 vCPUs (AMD EPYC).", "The learned potential PET-OMat, screening and relaxations of candidate slabs, 3 runs (at most 96 atoms): from 1.9 min (1 face) to 6.7 min (12 faces) on 16 vCPUs (Intel Xeon), summing to 12 min.", "r²SCAN single point, with its SCF unconverged (48 atoms, 25 k-points, spin-polarised, cell with vacuum): 8.9 min on 16 vCPUs (AMD EPYC).", "r²SCAN single point (48 atoms, 25 k-points, spin-polarised, cell with vacuum): 12 min on 32 vCPUs (Intel Xeon).", "r²SCAN single point, 20 runs (spin-polarised): from 16 s (16 atoms, 175 k-points) to 24 min (96 atoms, 45 k-points, cell with vacuum) on 16 vCPUs, summing to 1.8 h.", "r²SCAN relaxation in a fixed cell, 8 runs (spin-polarised, cell with vacuum): from 69 s (32 atoms, 36 k-points, 3 steps) to 44 min (96 atoms, 18 k-points, 8 steps) on 16 vCPUs, summing to 64 min.", "HSE06 single point with band energies (16 atoms, 32 k-points, bands at 4 k-points, spin-polarised): 30 s on 16 vCPUs (AMD EPYC).", "r²SCAN single point with band energies (16 atoms, 32 k-points, bands at 1 k-point, spin-polarised): 13 s on 4 vCPUs (AMD EPYC).", "r²SCAN single point with band energies (16 atoms, 5×5×5 k-mesh, bands at 1 k-point, spin-polarised): 12 s on 16 vCPUs (Intel Xeon).", "HSE06 single point, 2 runs (32 atoms, 16 k-points, spin-polarised, cell with vacuum): 7.9 to 9.1 min each on 16 vCPUs (Intel Xeon).", "HSE06 single point (64 atoms, 8 k-points, spin-polarised, cell with vacuum): 30 min on 32 vCPUs (AMD EPYC).", "r²SCAN relaxation in a fixed cell, with its SCF unconverged, 2 runs (64 atoms, 8 k-points, spin-polarised, cell with vacuum): 18 min and 45 min (2 steps) on 16 vCPUs.", "r²SCAN relaxation in a fixed cell, 2 runs (64 atoms, 8 k-points, spin-polarised, cell with vacuum): 70 min (8 steps) and 98 min (7 steps) on 32 vCPUs.", "r²SCAN relaxation in a fixed cell (32 atoms, 16 k-points, spin-polarised, cell with vacuum, 7 steps): 9.3 min on 16 vCPUs (Intel Xeon).", "Together these used 187 vCPU-hours.", "These runs were for 3 cuts of its faces together."]}}